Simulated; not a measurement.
{"formula": "Cs2AgVS4", "space_group": "Fddd", "property": "an insulator's band gap by Slater's half-occupation idea, a semilocal stand-in for GW", "method": {"name": "the DFT-1/2 method, starting from the crystal as relaxed in r²SCAN+rVV10", "program": "VASP 6.6.1; Quantum ESPRESSO 7.5 for the free atoms' tabulated potentials", "run_in": "PBEsol-1/2", "in_general": "Ferreira, Marques and Teles's method (2008) adds to PBEsol the change in an atom's potential on losing half an electron, cut off to give the widest gap. It is self-consistent, without spin–orbit coupling. Against Tran and Blaha's measured gaps (2017), ours average 0.3 eV too wide for 32 semiconductors (at worst 1.0), and too narrow for five wide-gap oxides (0.5), seven wide-gap halides (1.0), and copper(I) oxide and halides (0.9). Quantum ESPRESSO's atomic code gives that change in the potential, and VASP the levels. Our own scripts trim the change, add it to the PAW data, choose the shells and radii, and find the band edges.", "caveats": ["Its base functional and its rule for d shells were kept here partly because the alternatives overshot measured gaps further, and this crystal may have been among those compared."]}, "values": {"band_gap_in_PBEsol-1/2_in_eV": 1.87, "excess_of_the_least_direct_gap_over_the_band_gap_in_PBEsol-1/2_in_eV": 0.13}, "structure": {"origin_choice": 2, "cell": {"a": 5.812, "b": 13.916, "c": 23.981}, "sites": [["Cs", "16g", 0.125, 0.125, 0.4448], ["Ag", "8a", 0.125, 0.125, 0.125], ["V", "8b", 0.125, 0.125, 0.625], ["S", "32h", 0.0799, 0.2823, 0.9283]], "relaxed_in": "r²SCAN+rVV10", "starting_structure": "a measured one from the Crystallography Open Database"}, "notes_on_the_results": {"notes": ["Band gap in PBEsol-1/2, by VASP, on the structure that r²SCAN+rVV10 gave: 1.87 eV, indirect, from a point near k = (0.53, 0, 0) to Γ. The least direct gap is 2.00 eV, at a point near k = (0.51, 0, 0.05). Here k is in the reciprocal axes of the conventional cell.", "In plain PBEsol, the valence top's projection on the atoms' orbitals is 70% S p and 26% Ag d. Half an electron was taken from each of S 3p and Ag 4d.", "The radii were scanned on a coarser k-mesh, where plain PBEsol gives a gap of 1.38 eV. With S 3p's potential cut off at 1.53, 1.79 and 2.09 Å, the gap is 1.79, 1.87 and 1.79 eV, against 1.51 without it, so 1.79 Å was taken. With Ag 4d's potential cut off at 1.66, 1.94 and 2.27 Å, the gap is 1.86, 1.87 and 1.86 eV, against 1.64 without it, so 1.94 Å was taken.", "With the correction, the projection is 72% S p and 24% Ag d at the valence top, and 83% V d at the conduction bottom.", "Band gap in r²SCAN+rVV10 itself, by our DFT code in the ground state: 1.61 eV, indirect, from a point near k = (0.52, 0, 0.05) to Γ."]}, "run_times": {"this_calculation": ["VASP, PBEsol-1/2 ground state and band-edge search, with the coarser runs that choose the correction (16 atoms, 20 k-points): 18 min on 16 vCPUs (Intel Xeon)."]}}